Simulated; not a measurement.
{"formula": "MnPdAl2", "space_group": "P4/mmm", "property": "plasma frequency and Fermi velocity", "method": {"name": "r²SCAN", "program": "The DFT code and BoltzTraP2 26.3.1", "known_error": "In our tests on 28 metals, its plasma frequencies missed the measured ones by 13% in the median and were mostly too high, most of all in the magnets Fe and FeSn, at 1.7 and 2.6 times the measured."}, "notes": ["BoltzTraP2 interpolated the bands from 315 irreducible k-points. The sums over the Fermi surface are at 300 K, without spin–orbit coupling. The plasma frequency is Drude's, unscreened. All electrons are taken to have one mean free path λ, which isn't calculated. Correlations that make electrons heavier are left out.", "These are the figures of the magnetic order that is given, and can change much with that order.", "The remaining notes are on the crystal's structure and ground state.", "r²SCAN can give a metal moments that are too large, or that the real one lacks, and can choose the wrong order."], "caution": "The crystal's structure or ground state is in some doubt; see the notes after the results.", "values": {"plasma_frequency_eV": 6.55, "rms_fermi_velocity_1e5_m_per_s": 7.57, "resistivity_times_mean_free_path_1e-16_ohm_m2": 9.48, "lowest_plasma_frequency_eV": 6.21, "highest_plasma_frequency_eV": 7.18, "resistivity_times_mean_free_path_along_best_axis_1e-16_ohm_m2": 7.74, "resistivity_times_mean_free_path_along_worst_axis_1e-16_ohm_m2": 10.7, "spin_polarisation_of_current_percent": 40}, "structure": {"cell": {"a": 4.176, "c": 3.246}, "sites": [["Mn", "1a", 0, 0, 0], ["Pd", "1c", 0.5, 0.5, 0], ["Al", "2e", 0, 0.5, 0.5]], "relaxed_in": "r²SCAN", "starting_structure": "a calculated one from the Alexandria database"}, "ground_state": {"method": "r²SCAN", "program": "dft", "energy_above_hull_meV_per_atom": 52, "magnetic_order": "ferromagnetic"}, "notes_on_the_results": {"notes": ["The plasma frequency is 6.21 eV in the ab plane and 7.18 along c, with a root mean square of 6.55.", "The resistivity times λ is 10.7 × 10⁻¹⁶ Ω m² in the ab plane and 7.74 along c, with a harmonic mean of 9.48.", "The mean plasma frequency is 5.47 eV for the majority spin and 3.60 eV for the minority spin, which add in squares. In these sums the two spins have 0.15 and 0.26 states per eV and atom, with root-mean-square velocities of 10.5 and 5.21 × 10⁵ m/s. With one relaxation time, the current's spin polarisation is 40%, in favour of the majority spin.", "The remaining notes are on the crystal's structure and ground state.", "Another structure of this formula, one built by analogy with a form of MnNiAl₂, in space group P4/mmm too but with its atoms arranged differently, lies 19 meV per atom below the crystal."]}, "run_times": {"this_property": ["r²SCAN single point with band energies, 3 runs (4 atoms, 3,630 k-points, spin-polarised): from 5 s (bands at 135 k-points) to 8 s (bands at 315 k-points) on 16 vCPUs (AMD EPYC), summing to 20 s.", "BoltzTraP2, band interpolation and Boltzmann transport, 2 runs (4 atoms, 6 bands): 10 s (315 irreducible k-points) and 14 s (135 irreducible k-points) on 4 vCPUs (AMD EPYC).", "Together these used 6.9 vCPU-minutes."]}}